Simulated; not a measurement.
{"formula": "Ag3Zn4Ga2", "space_group": "P3m1", "property": "electric field gradients and quadrupole couplings", "method": {"name": "r²SCAN", "program": "dft", "known_error": "In our tests on 74 crystals, 83 quadrupole couplings of various elements lay typically 10% from the measured ones, and within 25% four times in five, though small ones can be far off."}, "notes": ["The gradients are for atoms at rest. Vzz is the tensor's principal value of largest size. A coupling is the size of eQVzz/h, for the isotope's tabulated quadrupole moment Q (Stone, IAEA, INDC(NDS)-0833, 2021). A site's number counts its element's sites in the structure's order."], "caution": "Some of these results are doubtful; see the notes after them.", "structure": {"cell": {"a": 2.904, "c": 19.862}, "sites": [["Ag", "1a", 0, 0, 0], ["Ag", "1a", 0, 0, 0.3476], ["Ag", "1b", "1/3", "2/3", 0.6697], ["Zn", "1a", 0, 0, 0.5604], ["Zn", "1a", 0, 0, 0.7786], ["Zn", "1b", "1/3", "2/3", 0.2389], ["Zn", "1b", "1/3", "2/3", 0.4569], ["Ga", "1b", "1/3", "2/3", 0.1138], ["Ga", "1b", "1/3", "2/3", 0.8864]], "relaxed_in": "r²SCAN", "starting_structure": "a calculated one from the Alexandria database"}, "values": {"sites": {"Ag1": {"Vzz_1e21_V_per_m2": 1.73, "asymmetry": 0.0}, "Ag2": {"Vzz_1e21_V_per_m2": 1.12, "asymmetry": 0.0}, "Ag3": {"Vzz_1e21_V_per_m2": 2.38, "asymmetry": 0.0}, "Zn1": {"Vzz_1e21_V_per_m2": -2.62, "asymmetry": 0.0, "isotope": "67Zn", "quadrupole_coupling_size_MHz": 7.72, "highest_NQR_line_MHz": 2.32}, "Zn2": {"Vzz_1e21_V_per_m2": -2.39, "asymmetry": 0.0, "isotope": "67Zn", "quadrupole_coupling_size_MHz": 7.05, "highest_NQR_line_MHz": 2.12}, "Zn3": {"Vzz_1e21_V_per_m2": -3.87, "asymmetry": 0.0, "isotope": "67Zn", "quadrupole_coupling_size_MHz": 11.4, "highest_NQR_line_MHz": 3.42}, "Zn4": {"Vzz_1e21_V_per_m2": -2.71, "asymmetry": 0.0, "isotope": "67Zn", "quadrupole_coupling_size_MHz": 8.0, "highest_NQR_line_MHz": 2.4}, "Ga1": {"Vzz_1e21_V_per_m2": -5.46, "asymmetry": 0.0, "Vzz_axis": "along c (towards a neighbouring Zn)", "isotope": "69Ga", "quadrupole_coupling_size_MHz": 22.6, "highest_NQR_line_MHz": 11.3}, "Ga2": {"Vzz_1e21_V_per_m2": -4.7, "asymmetry": 0.0, "Vzz_axis": "along c", "isotope": "69Ga", "quadrupole_coupling_size_MHz": 19.4, "highest_NQR_line_MHz": 9.72}}}, "ground_state": {"method": "r²SCAN", "program": "dft", "energy_above_hull_meV_per_atom": 70, "magnetic_order": "none"}, "notes_on_the_results": {"notes": ["At Ga2, a coarser mesh of k-points changes the gradient by 5%.", "By Löwdin's projections, Ga1's p orbital along the axis of Vzz holds 0.97 electrons, and the two across it 0.66 each on average; Ga2's p orbital along the axis of Vzz holds 1.07 electrons, and the two across it 0.71 each on average. These counts move charge from anions to cations, so they compare only between sites with like neighbours, and to about 0.03 electron. In our tests such counts followed large changes of a gradient, but not always those of about 10%.", "At Ag1, Ag2, Ag3, Zn1, Zn2, Zn3 and Zn4, a coarser mesh of k-points may change the gradient by up to a quarter, or by 0.04 × 10²¹ V/m² where it is small."]}, "run_times": {"this_property": ["r²SCAN single point with electric field gradients, 2 runs (9 atoms): 22 s (1,800 k-points) and 46 s (3,528 k-points) on 16 vCPUs (AMD EPYC).", "r²SCAN single point (9 atoms, 867 k-points): 48 s on 4 vCPUs (AMD EPYC).", "Together these used 21 vCPU-minutes."]}}